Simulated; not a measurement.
{"formula": "CsK2Au3Bi2", "space_group": "R-3m", "property": "effective masses", "method": {"name": "r²SCAN+rVV10 without spin–orbit coupling or phonons, as the bare bands' conductivity masses, averaged over each edge's carriers at 300 K", "program": "The DFT code and BoltzTraP2 26.3.1", "known_error": "Without spin–orbit coupling, masses in compounds of Tl, Pb, Bi, Po or At can be far off, and in our tests on two lead chalcogenides were about four times the measured ones or more."}, "notes": ["A carrier's mass is the harmonic mean over directions.", "The distance to the next band is the least at one k-point, among the states within 0.1 eV of the edge.", "Spin–orbit coupling on its heavy atoms can change the masses markedly.", "Coordinates of k are in the reciprocal axes of the conventional cell.", "The remaining notes are on the crystal's structure and ground state.", "The ground state's two gaps alone don't show whether spin–orbit coupling has inverted the bands.", "Without spin–orbit coupling, the gap in r²SCAN+rVV10 of a compound of Pb, Bi or Po can be far wider than the real one, as it is in PbTe and Bi₂Te₃.", "With spin–orbit coupling a gap in r²SCAN+rVV10 is usually too narrow, unless the bands are inverted, so it needn't be nearer the real one than the gap without."], "structure": {"cell": {"a": 6.317, "c": 22.154}, "sites": [["Cs", "3a", 0, 0, 0], ["K", "6c", 0, 0, 0.4233], ["Au", "9d", 0.5, 0, 0.5], ["Bi", "6c", 0, 0, 0.26]], "relaxed_in": "r²SCAN+rVV10", "starting_structure": "a calculated one from the Open Quantum Materials Database"}, "values": {"electron_mass_mₑ": 0.21, "electron_masses_by_direction_mₑ": {"in the ab plane": 0.16, "along c": 0.66}, "electron_density_of_states_mass_mₑ": 0.24, "effective_density_of_conduction_states_at_300_K_per_cm3": 3e+18, "conduction_bottom_at": "zone-boundary point k = (0, 0, 1.5)", "distance_to_the_next_conduction_band_eV": 0.77, "hole_mass_mₑ": 0.35, "hole_masses_by_direction_mₑ": {"in the ab plane": 0.53, "along c": 0.21}, "hole_density_of_states_mass_mₑ": 2.1, "effective_density_of_valence_states_at_300_K_per_cm3": 7.6e+19, "valence_top_at": "near k = (0.11, 0.44, 1)", "distance_to_the_next_valence_band_eV": 0.22}, "ground_state": {"method": "r²SCAN+rVV10", "program": "dft", "energy_above_hull_meV_per_atom": 0, "magnetic_order": "none"}, "run_times": {"this_property": ["r²SCAN+rVV10 single point with band energies, 2 runs (8 atoms, 108 k-points): 14 s (bands at 32 k-points) and 14 s (bands at 1 k-point) on 4 vCPUs (Intel Xeon).", "r²SCAN+rVV10 single point with band energies, 5 runs (8 atoms, 108 k-points): from 8 s (bands at 258 k-points) to 24 s (bands at 320 k-points) on 16 vCPUs, summing to 74 s.", "BoltzTraP2, band interpolation and Boltzmann transport (8 atoms, 4 bands, 699 irreducible k-points): 20 s on 4 vCPUs (AMD EPYC).", "Together these used 23 vCPU-minutes."]}}